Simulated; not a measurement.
{"formula": "Nd3Bi7", "space_group": "Immm", "property": "orbital make-up of the electronic states", "method": {"name": "r²SCAN+rVV10, with Löwdin's projections of the states", "program": "our DFT code", "known_error": "In our tests on 61 crystals, our DFT code and VASP agreed within 0.05 eV on a centre and 1 point on a share nine times in ten, but another choice of orbitals often changes a share by 10 to 60% of itself, and typically moves a centre by 0.1 eV, or by 0.3 for an early metal's d and 0.7 for a metal's p."}, "notes": ["Our DFT code projects the states on free atoms' orbitals, made orthogonal by Löwdin's method, and our own script averages over energy, so counts and shares are approximate.", "A shell's centre is the mean energy of the middle 80% of its filled states, over all its element's atoms, and its marks are the means around their 10% and 90% points. Its count includes its share of the bonds, so a formally empty shell has one too.", "Energies are from the Fermi level, and states are counted down to −17 eV. A shell may have gaps between its marks, so its centre is a mean and needn't be a level. Weight in a distant band can pull a mark far out, and the centre too.", "Densities of states are of both spins, and are converged to about 5%, except beside narrow peaks and in dips. Those at the Fermi level are averaged over about 0.1 eV, so beside a steep edge they take in its tail.", "The rest of the states lies in shells that aren't named, such as most elements' outer s, or in no orbital, as between the atoms. Most metals' empty p shells aren't projected on, so their neighbours' counts and shares take in part of that weight.", "The d shell of Nd is wide enough to take in part of the neighbours' states, so its weight in the filled states and at the Fermi level can be too high.", "These states are calculated without spin–orbit coupling, which would split Bi 6p.", "The remaining notes are on the crystal's structure and ground state.", "Nd is calculated as trivalent, with its 4f electrons held in the core, so their moment and levels are left out. Its PAW file is pslibrary's, regenerated with an added f projector that was set by agreement with VASP.", "The ground state's values with spin–orbit coupling are our DFT code's without it, plus the changes that VASP finds in r²SCAN, since our DFT code can't add it with our PAW files that hold 4f electrons in the core."], "structure": {"cell": {"a": 4.312, "b": 15.402, "c": 19.139}, "sites": [["Nd", "4i", 0, 0, 0.172], ["Nd", "8l", 0, 0.1375, 0.3676], ["Bi", "2a", 0, 0, 0], ["Bi", "2c", 0.5, 0.5, 0], ["Bi", "4g", 0, 0.3413, 0], ["Bi", "4j", 0.5, 0, 0.2998], ["Bi", "8l", 0, 0.2121, 0.1967], ["Bi", "8l", 0, 0.3587, 0.4136]], "relaxed_in": "r²SCAN+rVV10", "starting_structure": "a calculated one from the Open Quantum Materials Database"}, "values": {"filled_shells": {"Nd 5d": {"electrons_per_atom": 2.2, "centre_eV": -1.79, "lower_mark_eV": null, "upper_mark_eV": -0.4}, "Bi 6s": {"electrons_per_atom": 1.8, "centre_eV": -10.49, "lower_mark_eV": -12.0, "upper_mark_eV": -7.4}, "Bi 6p": {"electrons_per_atom": 3.3, "centre_eV": -2.09, "lower_mark_eV": -4.8, "upper_mark_eV": -0.5}}, "states_at_the_fermi_level_per_eV_per_atom": 0.53, "mean_states_per_eV_per_atom_in_ranges_from_the_fermi_level": {"−1.5 to 0 eV": 0.85, "−0.3 to 0 eV": 0.54, "0 to 0.3 eV": 0.39, "0 to 1.5 eV": 0.29}, "shares_at_the_fermi_level_percent": {"Bi 6p": 70, "Nd 5d": 23, "Bi 6s": 4, "the rest": 3}, "states_at_the_fermi_level_per_eV_per_atom_of_its_element": {"Nd 5d": 0.4, "Bi 6s": 0.034, "Bi 6p": 0.53}}, "ground_state": {"method": "r²SCAN+rVV10", "program": "our DFT code", "energy_above_hull_meV_per_atom": 18, "magnetic_order_without_4f_moments": "none"}, "notes_on_the_results": {"notes": ["Part of Nd 5d lies far down, among the s bands, which pull its lower mark down to −7.6 eV, so that isn't given as a value.", "Within 1.5 eV of the Fermi level the density of states, per eV and atom and averaged over about 0.1 eV, is highest (1.12) at −0.85 eV. It stays above half of that from −2.28 to −0.23 eV, which reaches beyond those 1.5 eV. Within 1.5 eV of the Fermi level it is lowest (0.21) at +0.75 eV."]}, "run_times": {"this_property": ["Our DFT code, r²SCAN+rVV10 single point with density of states (20 atoms, 9×9×9 k-mesh, 16×16×16 k-mesh for the density of states): 12 min on 16 vCPUs (AMD EPYC)."]}}